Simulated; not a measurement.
{"step": "Mo(CH3C(CH2)(CH3)N)* → Mo* + CH3C(CH2)(CH3)N*", "face": "hexagonal MoSi₂(10-11)", "about": "Part of a network of reactions for the thermal atomic layer deposition of MoSi2 on itself. The slab was cut from the crystal at rev-vdW-DF2's lattice (a = 4.612, c = 6.600 Å), and is 6.8 Å thick, with its lowest 45% of atoms held and Si outermost. In rev-vdW-DF2 it had the lowest surface energy, by only 0.7%, of 24 endings of 6 low-index faces that aren't polar, each in its smallest cell, at chemical potentials midway between those of the film's equilibria with its two neighbouring solids. In rev-vdW-DF2's tests of this slab with Cl, CO and an adatom, a finer k-mesh than the energies' moved an energy of adsorption by up to 0.02 eV (1.5%), a wider cell (where the site was the same) by 0.02 eV (1.3%), and more held layers by 0.03 eV (2.0%), where the percentages are of those energies' mean size. The solid MoSi2 of a cycle's reactions is the usual form, against which this one's static energy is +0.028 eV an atom in rev-vdW-DF2. The film is taken to be this form of the crystal, though it may grow in another, or be amorphous.", "method": "Plane-wave PAW DFT in our DFT code. rev-vdW-DF2 made the structures and vibrations, from starts that learned potentials proposed, and r²SCAN+rVV10, optB88-vdW and RPBE are single points on those structures. optB88-vdW is close kin to rev-vdW-DF2, so their agreement shows little, and RPBE has no dispersion, so it binds large fragments too weakly. A star marks what is adsorbed. Each fragment is alone in its cell on a clean face, where a film that grows is crowded and rough. Energies are electronic, with no zero-point energy unless they say so. The slab is Mo18Si42, with its lowest 27 atoms held, in a cell of 1.07 nm² by 25 Å, with a dipole correction. Its k-mesh is 2×2 shifted for structures and 3×3 for energies, which are extrapolated from a Gaussian smearing of 0.2 eV. Each energy had a search for lower electronic states. rev-vdW-DF2's also tested for a magnet, and the other methods have spin only where it found one. Wavenumbers are with the slab held still, so by the reduced mass the stretch of a bond to one of its atoms is too low, by up to about half where that atom is much the lighter. Reactants and products are each at their lowest found, and apart, from runs that aren't among those timed here. Atoms count as bonded within 1.22 times the sum of their covalent radii plus 0.1 Å, and hollows of different stacking aren't told apart.", "search": "The learned potential PET-MAD began 18 scans and 40 guesses with the bonds half made, and refined the lowest, which it also tried at 24 other places. Another learned potential climbed from 32 copies of the lowest tops. DFT tried 3 of the lowest paths, and a lower one may exist. Moves between sites and conformers are taken to be faster than the step. One calculator jumped between all these structures, which is the likely cause of any warning on its trajectory's energy.", "known_errors": ["Against 15 barriers of small molecules on Ru, Rh, Ir and NiAl, derived from measurements (three are those of functionals that match molecular beams, one of them RPBE), the mean absolute error was 0.41 eV (46% of the mean size) in rev-vdW-DF2, 0.50 (55%) in r²SCAN+rVV10, 0.35 (39%) in optB88-vdW and 0.16 (18%) in RPBE. On average rev-vdW-DF2 put the 7 from the gas 0.56 eV (77%) too low, the 5 splittings on the surface 0.29 eV (31%) too low and the 3 recombinations 0.28 eV (22%) too high. In rev-vdW-DF2, 29 differences between them of over 0.2 eV (0.87 on average) were 58% off, and 86% had the right sign. So rev-vdW-DF2 missed our pass mark (0.2 eV and 25%, with differences under 50% off and 85% right in sign). RPBE met it. Trends between faces are barely tested. No measured case had a halogen, a precursor or a large ligand, or was on Mo or a silicide.", "In all 26 whole reactions that were checked against tabulated enthalpies (of metal halides, carbonyls and RuO₄), all four methods put the way from the gaseous precursor to the film too far uphill, by a mean 1.6 to 1.9 eV a molecule (47% to 57% of the mean size). Their spread doesn't show this error, and how it's shared among the steps is unknown.", "A random 162 steps were searched again on PET-MAD alone, about three times as hard and from another seed. In rev-vdW-DF2 its top was over 0.1 eV lower (about 14% of a typical barrier) in 24, and that much higher in 11. Only 10 of the lower ones were converged saddles that lead to the products, and those were at most 0.5 eV lower.", "As a test of the program alone, VASP made r²SCAN+rVV10 single points on the same structures for 1099 steps of smaller fragments without spin. Its barriers differed from our DFT code's by a mean 0.004 eV (0.6% of their mean size), and by at most 0.03."], "outcome": "The top is a saddle that was converged on DFT's forces, with a negative curvature along its mode. DFT relaxations from its two sides gave the structures before and after it. Those could stop at 0.05 eV/Å, so either may be a shelf and no true minimum.", "top_above_the_reactants_eV": {"rev-vdW-DF2": 1.59, "r²SCAN+rVV10": 1.71, "optB88-vdW": 1.46, "RPBE": 1.76, "range": "0.30 eV, 18% of their mean size (0.25 eV without RPBE)"}, "reaction_energy_eV": {"rev-vdW-DF2": 0.74, "r²SCAN+rVV10": 1.03, "optB88-vdW": 0.67, "RPBE": 1.0, "range": "0.36 eV, 42% of their mean size (0.36 eV without RPBE)", "signs": "agree"}, "rates": {"about": "By transition-state theory, at kT/h over the highest in free energy of the top and the two sides, with no tunnelling, diffusion or count of equivalent paths. Where two fragments meet, a constant is per site, and is to be multiplied by both coverages. The adsorbate's atoms vibrate harmonically on a rigid slab, with imaginary modes and those under 50 cm⁻¹ raised to that, which understates the entropy of what is loosely bound.", "°C": [200, 300, 400], "forward": {"rev-vdW-DF2_zero_point_change_to_the_top_eV": 0.02, "rev-vdW-DF2_prefactor_over_the_top_at_300_°C_per_s": "1.7e+12", "log10_rate_constant_per_s": {"rev-vdW-DF2": [-4.9, -1.9, 0.2], "r²SCAN+rVV10": [-6.1, -2.9, -0.7], "optB88-vdW": [-3.5, -0.8, 1.1], "RPBE": [-6.7, -3.4, -1.1], "range": [3.2, 2.6, 2.2], "range_without_RPBE": [2.6, 2.1, 1.8]}}, "backward": {"rev-vdW-DF2_zero_point_change_to_the_top_eV": 0.0, "rev-vdW-DF2_prefactor_over_the_top_at_300_°C_per_s": "2.9e+12", "log10_rate_constant_per_s": {"rev-vdW-DF2": [3.5, 5.0, 6.1], "r²SCAN+rVV10": [5.2, 6.5, 7.4], "optB88-vdW": [4.1, 5.5, 6.6], "RPBE": [4.4, 5.8, 6.8], "range": [1.7, 1.5, 1.3], "range_without_RPBE": [1.7, 1.5, 1.3]}}}, "in_rev-vdW-DF2": {"apart": {"Mo(CH3C(CH2)(CH3)N)*": "Mo to 1 Mo and 4 Si; N to 2 Si", "Mo*": "Mo to 2 Mo and 4 Si", "CH3C(CH2)(CH3)N*": "C to 1 Si; N to 1 Mo and 1 Si"}, "along_the_path": {"before": {"eV_against_the_top_on_the_structures_mesh": -0.36, "parting_Mo1–N14_Å": 2.3, "bonded": "Mo to 1 Mo and 4 Si; C to 1 Si; N to 2 Si"}, "top": {"eV_against_the_top_on_the_structures_mesh": 0.0, "parting_Mo1–N14_Å": 3.12, "bonded": "Mo to 2 Mo and 3 Si; C to 1 Si; N to 2 Si"}, "after": {"eV_against_the_top_on_the_structures_mesh": -0.1, "parting_Mo1–N14_Å": 3.6, "bonded": "Mo to 2 Mo and 4 Si; C to 1 Si; N to 2 Si"}}, "at_the_top": {"bonds_to_the_slab_Å": {"Mo1–Mo(s)": [2.31, 2.92], "Mo1–Si(s)": [2.53, 2.56, 2.65], "C2–Si(s)": [1.92], "N14–Si(s)": [1.8, 1.8]}, "own_bonds_Å": {"C2–C5": 1.55, "C5–C6": 1.53, "C5–C10": 1.53, "C5–N14": 1.51}, "bader_charge_e": -1.81, "bader_charges_e": {"Mo1": 0.28, "C2": -0.66, "C5": 0.32, "C6": 0.03, "C10": 0.02, "N14": -1.79}, "work_function_eV": {"clean": 5.07, "with_it": 4.21}, "d_band_centre_of_the_bonded_atoms_when_clean_eV": -0.19, "largest_move_of_a_slab_atom_Å": 0.99, "wavenumbers_cm-1": "55 81 123 146 148 230 242 259 274 300 338 366 445 533 611 628 700 776 867 908 926 983 1035 1090 1147 1176 1225 1342 1361 1384 1423 1426 1439 1448 2902 2921 2936 2958 2992 3002 3006 3010", "structure_Å": "Mo1 0.00 0.00 0.50; C2 0.43 -5.45 1.66; H3 0.88 -6.09 2.45; H4 -0.64 -5.73 1.63; C5 0.59 -3.95 2.04; C6 -0.60 -3.53 2.91; H7 -0.66 -4.16 3.81; H8 -0.49 -2.47 3.23; H9 -1.55 -3.63 2.36; C10 1.89 -3.73 2.81; H11 2.75 -4.13 2.25; H12 1.84 -4.24 3.78; H13 2.06 -2.66 2.99; N14 0.55 -3.05 0.82; Mo(s) 0.33 -0.70 -1.68; Mo(s) -1.04 2.15 -1.18; Si(s) 1.36 2.04 -0.22; Si(s) -1.98 -1.59 -0.25; Si(s) 2.46 -0.57 0.24; Si(s) 1.18 -5.96 -0.03; Si(s) 1.94 -2.85 -0.31; Si(s) -0.54 -3.53 -0.53"}}, "doubts": ["Some of these results are doubtful; see the notes after them."], "notes_on_the_results": {"doubts": ["On a rigid slab the saddle has no imaginary mode, so its lowest one is left out of the rates.", "The top moves an atom of the slab by 0.99 Å, so it doesn't simply lie on the face as that was cut."]}, "run_times": ["a search for a fragment's poses with the learned potential PET-MAD (74 atoms): 516 s on 16 vCPUs (AMD EPYC).", "a search for a step's saddles with the learned potential PET-MAD (74 atoms): 1,435 s on 16 vCPUs (Intel Xeon).", "rev-vdW-DF2 search for a saddle and its ends in our DFT code, with the learned potential PET-MAD choosing the steps, 2 runs (74 atoms): 261 to 1,049 s each on 16 vCPUs (Intel Xeon).", "rev-vdW-DF2 relaxation of a slab in our DFT code (60 atoms): 35 s on 16 vCPUs (Intel Xeon).", "rev-vdW-DF2 single point on a slab in our DFT code, with a search for lower electronic states, 3 runs (60 to 74 atoms): 21 to 482 s each on 16 vCPUs (AMD EPYC, Intel Xeon).", "r²SCAN+rVV10 single point on a slab in our DFT code, with a search for lower electronic states, 2 runs (60 to 74 atoms): 87 to 94 s each on 16 vCPUs (AMD EPYC, Intel Xeon).", "optB88-vdW single point on a slab in our DFT code, with a search for lower electronic states, 2 runs (60 to 74 atoms): 31 to 38 s each on 16 vCPUs (AMD EPYC, Intel Xeon).", "RPBE single point on a slab in our DFT code, with a search for lower electronic states, 2 runs (60 to 74 atoms): 27 to 33 s each on 16 vCPUs (AMD EPYC, Intel Xeon).", "searches for saddles and their ends with a learned potential, and not DFT (74 atoms): 43 s on one shared H100.", "rev-vdW-DF2 force constants of an adsorbate by finite differences in our DFT code, 3 runs (74 atoms): 222 to 687 s each on 16 vCPUs (AMD EPYC, Intel Xeon)."]}